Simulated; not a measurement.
{"formula": "Tl5NpS4", "space_group": "C2/m", "property": "magnetic ground state among collinear orders", "method": {"name": "r²SCAN+rVV10", "program": "dft", "known_error": "On compounds of Ce, Yb and the actinides in our tests, it told rightly whether a magnet has a net moment or is an antiferromagnet in 29 of 41, and gave moments to 30 of 43 that have no magnetic order."}, "notes": ["The moments are spins alone, and a site's is that within a sphere whose radius is about 0.4 of its atom's shortest bond.", "A label such as S2 counts that element's sites, in the structure's order.", "The values with spin–orbit coupling rest on a further run, with no atom moved and the spins started along c. All the others leave it out. A small change in an actinide's spin doesn't show that the coupling matters little.", "The polarisation is averaged over about 0.1 eV.", "A partly filled 5f shell has several states in r²SCAN, and a calculation can end in one that is up to 0.1 eV per atom above the lowest, with another gap and another ranking of the magnetic orders.", "The moments on neptunium are the spins alone, without the orbital moment, which opposes the spin and is usually as large or larger. The real moments on neptunium, and their order, may be quite different, or they may vanish.", "r²SCAN+rVV10 can give a metal moments that are too large, or that the real one lacks, and can choose the wrong order."], "caution": "Some of these results are doubtful; see the notes after them.", "values": {"magnetic_order": "ferromagnetic", "kind_of_order_is_decided_in_this_method": false, "net_moment_μB_per_formula_unit": 3.88, "magnetisation_T": 0.16, "site_moments_μB": {"Np": 3.55, "S2": -0.03}, "spin_polarisation_at_fermi_level_percent": 49, "with_spin_orbit": {"sizes_of_spin_moments_μB": {"Np": 3.35}, "net_spin_moment_μB_per_formula_unit": 3.65}, "without_it_on_the_same_k_points": {"sizes_of_spin_moments_μB": {"Np": 3.55}, "net_spin_moment_μB_per_formula_unit": 3.85}, "list_of_orders_from_another_structure_or_filling": [{"order": "spins opposed in all of the Np–Np pairs at 4.11 Å, all at 8.35 Å and half at 9.26 Å", "energy_meV_per_magnetic_atom": -88}, {"order": "spins opposed in all of the Np–Np pairs at 4.11 Å, half at 8.35 Å and half at 9.26 Å", "energy_meV_per_magnetic_atom": -87}, {"order": "spins opposed in all of the Np–Np pairs at 4.11 Å, none at 8.35 Å and half at 9.26 Å", "energy_meV_per_magnetic_atom": -87}, {"order": "spins opposed in none of the Np–Np pairs at 4.11 Å, all at 8.35 Å and all at 9.26 Å", "energy_meV_per_magnetic_atom": -0.9}, {"order": "parallel spins", "energy_meV_per_magnetic_atom": 0}]}, "structure": {"cell": {"a": 18.075, "b": 4.116, "c": 8.323, "beta": 111.79}, "sites": [["Tl", "2a", 0, 0, 0], ["Tl", "4i", 0.303, 0, 0.1908], ["Tl", "4i", 0.3466, 0, 0.7117], ["Np", "2c", 0, 0, 0.5], ["S", "4i", 0.161, 0, 0.538], ["S", "4i", 0.468, 0, 0.2564]], "relaxed_in": "r²SCAN+rVV10", "starting_structure": "a calculated one from the Alexandria database"}, "ground_state": {"method": "r²SCAN+rVV10", "program": "dft", "energy_above_hull_meV_per_atom": 29}, "notes_on_the_results": {"notes": ["By their coarse meshes of k-points, the list's energies can be several meV off.", "The magnetic order is undecided, since an order that lay near or below parallel spins in rougher runs has no final run on this structure. The values are for the lowest that has one.", "This is the lowest state found from 11 collinear starts. The list's distances and energies, per Np, are from rougher runs with fewer k-points, on the structure to which parallel spins first relaxed. With the two compared states relaxed and with the full k-points, the best other state lies 19.4 meV per Np higher. The list leaves out further states, from −0.9 up.", "Parallel spins gain 97 meV per Np by a distortion that changes the crystal's symmetry, to which an opposed order led. Much of that gain may come from another filling of the f orbitals, and not from the atoms' moves.", "A distortion to a lower symmetry strains the crystal by up to 0.5% and shifts atoms by up to 0.01 Å, which is averaged out in the structure that is given.", "Another order, which lay 0.9 meV per Np below parallel spins in the rougher runs, has no final run on this state's structure. So their lead may be smaller.", "The list is from before parallel spins gained 97 meV per Np, so its differences hold much of that gain, and aren't couplings of the spins.", "It isn't a half-metal: the minority spin has a gap of 0.77 eV, but the Fermi level lies 0.17 eV above it. r²SCAN puts the filled 5f levels of neptunium too high and the empty ones too low, which can close a gap, and then makes its magnetic order and spin polarisation unreliable.", "Spin–orbit coupling takes the ground state's density of states at the Fermi level from 0.19 to 0.23 per eV per atom."]}}